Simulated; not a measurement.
{"formula": "BaCu3Rh4O12", "space_group": "Im-3", "property": "magnetic ground state among collinear orders", "method": {"name": "r²SCAN+U (U = 3 eV on Cu)", "program": "dft", "known_error": "It can choose the wrong order, or give one to a crystal that really has none, and on three antiferromagnets of divalent Cu in our tests, r²SCAN with a U made the strongest coupling 1.3 to 1.9 times the measured one. Its competing phases and elements may have used any of our builds. Put on one zero, their energies agreed within 0.13 meV per atom in nine of ten, but about one magnetic run in fifty ended in another state."}, "notes": ["The moments are spins alone, and a site's is that within a sphere whose radius is about 0.4 of its atom's shortest bond. That holds only a third to three quarters of a 4d or 5d ion's spin."], "caution": "Some of these results are doubtful; see the notes after them.", "values": {"magnetic_order": "ferromagnetic", "kind_of_order_is_decided_in_this_method": true, "net_moment_μB_per_formula_unit": 7.0, "magnetisation_T": 0.39, "site_moments_μB": {"Cu": 0.65, "Rh": 0.48, "O": 0.22}, "spin_polarisation_at_fermi_level_percent": -85, "whole_band_gap_of_the_insulating_spin_eV": 0.97, "list_of_orders": [{"order": "parallel spins", "energy_meV_per_magnetic_atom": 0}, {"order": "spins opposed in 1/3 of the Cu–Rh pairs at 3.25 Å, 2/3 of the Cu–Cu pairs at 3.76 Å and none of the Rh–Rh pairs at 3.76 Å", "energy_meV_per_magnetic_atom": 8.6}, {"order": "spins opposed in 1/4 of the Cu–Rh pairs at 3.25 Å, 1/3 of the Cu–Cu pairs at 3.76 Å and 1/3 of the Rh–Rh pairs at 3.76 Å", "energy_meV_per_magnetic_atom": 18.6}, {"order": "Cu opposed to Rh (spins opposed in all of the Cu–Rh pairs at 3.25 Å, none of the Cu–Cu pairs at 3.76 Å and none of the Rh–Rh pairs at 3.76 Å) (0.4 μB on Rh)", "energy_meV_per_magnetic_atom": 22}]}, "structure": {"cell": {"a": 7.511}, "sites": [["Ba", "2a", 0, 0, 0], ["Cu", "6b", 0, 0.5, 0.5], ["Rh", "8c", 0.25, 0.25, 0.25], ["O", "24g", 0, 0.1813, 0.3142]], "relaxed_in": "r²SCAN+U (U = 3 eV on Cu)", "starting_structure": "a calculated one from the Alexandria database"}, "ground_state": {"method": "r²SCAN+U", "program": "dft", "energy_above_hull_meV_per_atom": 56}, "notes_on_the_results": {"notes": ["By their coarse meshes of k-points, the list's energies can be several meV off.", "The polarisation is averaged over about 0.1 eV, and is negative since it favours the minority spin.", "This is the lowest state found from ten collinear starts. The list's distances and energies, per Cu or Rh atom, are from rougher runs with fewer k-points, on the structure relaxed from parallel spins. With the two compared states relaxed and with the full k-points, the best other state lies 5.8 meV per Cu or Rh atom higher. The list leaves out further states, from +29 up.", "The Rh ions lie on a symmetry axis and, by a rough count from the net moment, may have their d level partly filled, and no run started from a Jahn–Teller distortion that alternates from ion to ion. So r²SCAN+U could have missed a gap that needs such a distortion, or an order of the orbitals or charges.", "The electrons with a U may settle in several states, and this is the lowest that a search found in this cell.", "It is a half-metal, with its gap in the majority spin. The polarisation's average reaches an edge of that gap, so the polarisation isn't a half-metal's 100% in the other spin, and the crystal may only be near one.", "The crystal comes out as a metal with its U, which suits insulators: a U favours moments, and an order of charges or orbitals that would open a gap can be missed.", "The ground state leaves out spin–orbit coupling, which is strong on Rh, and can change or remove the moments, and with them the order and any gap."]}}